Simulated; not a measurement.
{"formula": "NaLuS2", "space_group": "R-3m", "property": "point defect", "of": {"defect": "Mg on Na's site"}, "method": {"name": "HSE06 supercell at one k-point, with the atoms held where r²SCAN left them after a search in PBEsol, and corrected for its size", "program": "VASP 6.6.1, with our DFT code for the band gap and the permittivities, and pydefect 0.10.1 for the correction"}, "notes": ["Charges from +1 to −1 were calculated, in a supercell of 48 atoms whose images lie 10.4 Å apart. There, at one mean-value k-point, away from Γ, VASP relaxed ten defect structures with PBEsol, and then, with r²SCAN, the best at each charge that the defect held. A relaxation stops, often at its first step in the second functional, once it is predicted to gain under 4 meV more in the first or 8 meV in the second, and that gain is counted. One that runs out of steps may have up to 50 meV left. The size correction (after Kumagai and Oba) uses a static permittivity of 8.2 to 14.1 by axis.", "Only the nearest neighbours are listed, so longer bonds may be left out.", "The remaining notes are on the crystal's structure and ground state.", "The gap in r²SCAN is typically 20 to 30% too narrow, by our tests."], "caution": "Some of these results are doubtful; see the notes after them.", "structure": {"cell": {"a": 3.886, "c": 19.825}, "sites": [["Na", "3a", 0, 0, 0], ["Lu", "3b", 0, 0, 0.5], ["S", "6c", 0, 0, 0.2414]], "relaxed_in": "r²SCAN", "starting_structure": "a measured one from the Crystallography Open Database"}, "values": {"host_band_gap_eV": 3.28, "stable_charges": [1, 0], "further_charges_may_be_stable": true, "transition_levels": [{"charges": "+1/0", "above_valence_band_eV": 3.23, "below_conduction_band_eV": 0.05, "kind": "shallow donor"}]}, "ground_state": {"method": "r²SCAN", "program": "our DFT code", "energy_above_hull_meV_per_atom": 0, "magnetic_order": "none"}, "notes_on_the_results": {"notes": ["VASP then ran HSE06 on two of the defect's structures and on the perfect cell, with the atoms held. Those are the states that were stable in r²SCAN or might become so, and the hybrid hasn't tested any other charge. The valence-band top is the perfect cell's highest level, moved by r²SCAN's step from its k-point to the true top, and the gap of 3.3 eV is HSE06's by our DFT code.", "As the Fermi level rises through the gap, the defect's charge goes from +1 to 0. (+1/0) is shallow: no deeper state of its electron was found, and a hydrogen-like model with a calculated band mass of 0.52 free-electron masses binds it by roughly 0.05 eV. No negative state was found to be stable in the gap.", "Counting from the valence-band top, the study from r²SCAN's energies, in the same gap, has (+1/0) shallow, about 0.05 eV from the conduction-band bottom by a hydrogen-like model.", "At a charge of +1, it has 6 S at 2.74 Å, where Na had 6 S at 2.89 Å.", "In HSE06 some of the charge is in a band at a charge of 0, so that state is left out.", "At a charge of −1 the extra electrons spread widely from each of the search's usual starting structures that settled in PBEsol, whose conduction band lies too low. So four distorted starting structures were relaxed again at a k-point where that band lies 0.33 eV higher. None gave a settled structure with those electrons localised in the gap. A DX centre isn't ruled out.", "These further numbers aren't settled. A state at a charge of 0 isn't counted, since some of the charge is in a band. If it is counted, then by HSE06's own states, at +1 and 0, (+1/0) lies 0.01 eV below the conduction-band bottom. The energy of so spread an electron depends on the cell. At its one k-point, the perfect crystal's lowest empty level lies 0.28 eV above the conduction-band bottom, and the electron gains up to 0.13 eV by exchange with itself.", "A shallow level's depth isn't the hybrid's own, since the model takes its mass and permittivity from the study in r²SCAN. HSE06 often makes so wide a gap too narrow, by a few tenths of an eV or, in the widest, by over 2 eV, so levels may lie further from one edge or both than is given, and one just inside the true gap may be missed."], "on_the_method": {"known_error": "Twenty donors' levels were 0.13 eV from measured ones on average, but the eight deeper than 0.1 eV were 0.3 off and the worst 1.2."}}, "run_times": {"this_property": ["Our DFT code, r²SCAN single point (4 atoms, 108 k-points): 4 s on 4 vCPUs (Intel Xeon).", "Our DFT code, HSE06 single point (4 atoms, 108 k-points): 8 s on 16 vCPUs (AMD EPYC).", "Our DFT code, r²SCAN single point with band energies (4 atoms, 256 k-points, bands at 4 k-points): 8 s on 4 vCPUs (Intel Xeon).", "Our DFT code, r²SCAN DFPT Γ-point phonons, permittivity and Born charges with their ground state (4 atoms, 108 k-points, further k-points of its own for the field's response): 42 s on 4 vCPUs (Intel Xeon).", "pydefect, finite-size charge corrections, 10 runs: 2 to 3 s each on 4 vCPUs, summing to 21 s.", "Its runs, timed or not, include those on the perfect crystal, and the semilocal search for the defect's structures."]}}